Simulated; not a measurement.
{"formula": "LiNbO3", "space_group": "R3c", "property": "the elastic constants, and the bulk, shear and Young's moduli", "method": {"name": "small strains, starting from the crystal as relaxed in r²SCAN+D4", "program": "our DFT code", "run_in": "r²SCAN+D4", "as_run": ["Our DFT code strained the relaxed crystal, in r²SCAN+D4."], "in_general": "The cell is strained slightly along each independent direction, its atoms are relaxed, and the elastic constants are read from the stresses, in the ground state's own method and magnetic order. The moduli are Hill's means for a dense polycrystal at 0 K. They say how a perfect crystal gives at first, and nothing of when it yields or breaks. Our DFT code, VASP or ABINIT gives the forces and stresses, and our own scripts fit the constants to them. Outside our DFT code they also relax the atoms, and they correct VASP's stress for its cutoff."}, "notes": ["Our DFT code strained the relaxed crystal, in r²SCAN+D4."], "values": {"bulk_modulus_in_GPa": 120, "shear_modulus_in_GPa": 69, "Young's_modulus_in_GPa": 175}, "structure": {"cell": {"a": 5.121, "c": 13.851}, "sites": [["Li", "6a", 0, 0, 0], ["Nb", "6a", 0, 0, 0.2181], ["O", "18b", 0.0434, 0.344, 0.2812]], "relaxed_in": "r²SCAN+D4", "starting_structure": "a measured one from the Crystallography Open Database"}, "notes_on_the_results": {"notes": ["Elastic constants in GPa (atoms relaxed under strains of about 1%, x along a and y in the plane of a and b): C₁₁ = 212, C₁₂ = 64.3, C₁₃ = 71.3, C₃₃ = 245, C₄₄ = 62.4, C₁₄ = 10.2.", "A polycrystal, by Hill's mean: bulk modulus 120 GPa, shear modulus 69.4 GPa, Young's modulus 175 GPa, Poisson's ratio 0.26.", "A scan of these strained cells with the program dftd4 found no sharp step in D4."]}, "run_times": {"this_calculation": ["Our DFT code, r²SCAN+D4 relaxation in a fixed cell for the elastic constants, 4 runs (10 atoms, 6×6×6 k-mesh, 9 steps): 22 to 65 s each on 16 vCPUs, summing to 2.9 min.", "Our DFT code, r²SCAN+D4 relaxation in a fixed cell for the elastic constants (10 atoms, 6×6×6 k-mesh, 3 steps): 11 s on 4 vCPUs (AMD EPYC).", "dftd4, D4 dispersion coefficients under strain (10 atoms): 1 s on 4 vCPUs (AMD EPYC).", "Together these used 46 vCPU-minutes."]}}